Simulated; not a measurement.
{"formula": "EuAu3In3", "space_group": "Pmmn", "property": "orbital make-up of the electronic states", "method": {"name": "r²SCAN, with Löwdin's projections of the states", "program": "our DFT code", "known_error": "In our tests on 61 crystals, our DFT code and VASP agreed within 0.05 eV on a centre and 1 point on a share nine times in ten, but another choice of orbitals often changes a share by 10 to 60% of itself, and typically moves a centre by 0.1 eV, or by 0.3 for an early metal's d and 0.7 for a metal's p."}, "notes": ["Our DFT code projects the states on free atoms' orbitals, made orthogonal by Löwdin's method, and our own script averages over energy, so counts and shares are approximate.", "A shell's centre is the mean energy of the middle 80% of its filled states, over all its element's atoms, and its marks are the means around their 10% and 90% points. Its count includes its share of the bonds, so a formally empty shell has one too.", "Energies are from the Fermi level, and states are counted down to −12 eV, or −17 for Eu 5d, In 5s and In 5p. A shell may have gaps between its marks, so its centre is a mean and needn't be a level. Weight in a distant band can pull a mark far out, and the centre too.", "Densities of states are of both spins, and are converged to about 5%, except beside narrow peaks and in dips. Those at the Fermi level are averaged over about 0.1 eV, so beside a steep edge they take in its tail.", "The rest of the states lies in shells that aren't named, such as most elements' outer s, or in no orbital, as between the atoms. Most metals' empty p shells aren't projected on, so their neighbours' counts and shares take in part of that weight.", "The d shell of Eu is wide enough to take in part of the neighbours' states, so its weight in the filled states and at the Fermi level can be too high.", "These states are calculated without spin–orbit coupling, which would split Au 5d, Eu 4f and In 5p.", "The remaining notes are on the crystal's structure and ground state.", "r²SCAN puts Eu's filled 4f levels too high, which narrows the gap of a compound of divalent Eu or closes it, and its volume can be 5% too small.", "r²SCAN can choose the wrong magnetic order in a metal."], "caution": "The crystal's structure or ground state is in some doubt; see the notes after the results.", "values": {"filled_shells": {"Eu 5d": {"electrons_per_atom": 1.5, "centre_eV": -3.21, "lower_mark_eV": -7.2, "upper_mark_eV": -0.4}, "Eu 4f": {"electrons_per_atom": 6.9, "centre_eV": -0.37, "lower_mark_eV": -0.5, "upper_mark_eV": -0.3}, "Au 5d": {"electrons_per_atom": 9.6, "centre_eV": -4.92, "lower_mark_eV": -6.0, "upper_mark_eV": -3.6}, "In 5s": {"electrons_per_atom": 1.2, "centre_eV": -5.66, "lower_mark_eV": -8.7, "upper_mark_eV": -1.3}, "In 5p": {"electrons_per_atom": 2.2, "centre_eV": -3.35, "lower_mark_eV": -7.3, "upper_mark_eV": -0.5}}, "states_at_the_fermi_level_per_eV_per_atom": 0.41, "mean_states_per_eV_per_atom_in_ranges_from_the_fermi_level": {"−1.5 to 0 eV": 1.03, "−0.3 to 0 eV": 0.76, "0 to 0.3 eV": 0.36, "0 to 1.5 eV": 0.32}, "shares_at_the_fermi_level_percent": {"In 5p": 39, "Eu 4f": 19, "Eu 5d": 14, "In 5s": 9, "Au 5d": 7, "the rest": 12}, "states_at_the_fermi_level_per_eV_per_atom_of_its_element": {"Eu 5d": 0.4, "Eu 4f": 0.55, "Au 5d": 0.071, "In 5s": 0.082, "In 5p": 0.37}}, "structure": {"origin_choice": 2, "cell": {"a": 4.558, "b": 7.72, "c": 9.183}, "sites": [["Eu", "2a", 0.25, 0.25, 0.2248], ["Au", "2b", 0.25, 0.75, 0.4473], ["Au", "4e", 0.25, 0.0151, 0.9092], ["In", "2b", 0.25, 0.75, 0.1325], ["In", "4e", 0.25, 0.0492, 0.6153]], "relaxed_in": "r²SCAN", "starting_structure": "a calculated one from the Materials Project"}, "ground_state": {"method": "r²SCAN", "program": "our DFT code", "energy_above_hull_meV_per_atom": 0, "magnetic_order": "antiferromagnetic", "kind_of_order_is_decided_in_this_method": false}, "notes_on_the_results": {"notes": ["Within 1.5 eV of the Fermi level the density of states, per eV and atom and averaged over about 0.1 eV, is highest (4.51) at −0.35 eV. It stays above half of that from −0.47 to −0.28 eV. Within 1.5 eV of the Fermi level it is lowest (0.27) at the upper end of that range.", "The remaining notes are on the crystal's structure and ground state.", "The magnetic order is undecided, since the lowest states are too close to rank with confidence.", "Spin–orbit coupling takes the ground state's density of states at the Fermi level from 0.41 to 0.51 per eV per atom."]}, "run_times": {"this_property": ["Our DFT code, r²SCAN single point with density of states (28 atoms, 80 k-points, 504-point k-mesh for the density of states, spin-polarised): 4.5 min on 16 vCPUs (AMD EPYC)."]}}